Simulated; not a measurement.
{"formula": "LaAgOS", "space_group": "P4bm", "property": "electric field gradients and quadrupole couplings", "method": {"name": "r²SCAN", "program": "dft", "known_error": "In our tests on 74 crystals, 83 quadrupole couplings of various elements lay typically 10% from the measured ones, and within 25% four times in five, though small ones can be far off."}, "notes": ["The gradients are for atoms at rest. Vzz is the tensor's principal value of largest size. A coupling is the size of eQVzz/h, for the isotope's tabulated quadrupole moment Q (Stone, IAEA, INDC(NDS)-0833, 2021). A site's number counts its element's sites in the structure's order.", "The remaining notes are on the crystal's structure and ground state.", "r²SCAN puts Cu's and Ag's filled d levels too high, so such a compound's gap is typically 0.6 to 1.1 eV too narrow, and can close."], "structure": {"cell": {"a": 5.73, "c": 9.263}, "sites": [["Ag", "4c", 0.1933, 0.6933, 0], ["La", "2a", 0, 0, 0.3728], ["La", "2b", 0.5, 0, 0.6405], ["O", "4c", 0.2496, 0.7496, 0.5097], ["S", "2a", 0, 0, 0.8203], ["S", "2b", 0.5, 0, 0.2116]], "relaxed_in": "r²SCAN", "starting_structure": "a calculated one from the Open Quantum Materials Database"}, "values": {"sites": {"Ag": {"Vzz_1e21_V_per_m2": 9.59, "asymmetry": 0.68}, "La1": {"Vzz_1e21_V_per_m2": 9.4, "asymmetry": 0.0, "Vzz_axis": "along c", "isotope": "139La", "quadrupole_coupling_size_MHz": 46.8, "highest_NQR_line_MHz": 10.0}, "La2": {"Vzz_1e21_V_per_m2": 9.33, "asymmetry": 0.05, "Vzz_axis": "along c", "isotope": "139La", "quadrupole_coupling_size_MHz": 46.5, "highest_NQR_line_MHz": 9.96}, "O": {"Vzz_1e21_V_per_m2": 0.59, "asymmetry": 0.17, "isotope": "17O", "quadrupole_coupling_size_MHz": 0.368, "highest_NQR_line_MHz": 0.11}, "S1": {"Vzz_1e21_V_per_m2": 2.32, "asymmetry": 0.0, "isotope": "33S", "quadrupole_coupling_size_MHz": 3.89, "highest_NQR_line_MHz": 1.95}, "S2": {"Vzz_1e21_V_per_m2": 6.35, "asymmetry": 0.69, "isotope": "33S", "quadrupole_coupling_size_MHz": 10.6, "highest_NQR_line_MHz": 5.74}}}, "ground_state": {"method": "r²SCAN", "program": "dft", "energy_above_hull_meV_per_atom": 0, "magnetic_order": "none"}, "notes_on_the_results": {"notes": ["The remaining notes are on the crystal's structure and ground state.", "The crystal's relaxation began in space group Pba2 with 16 atoms in the primitive cell, and ended within 0.03 Å of the higher symmetry of space group P4bm."]}, "run_times": {"this_property": ["r²SCAN single point with electric field gradients (16 atoms, 120 k-points): 31 s on 4 vCPUs (AMD EPYC)."]}}